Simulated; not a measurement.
{"formula": "PtCu6Zn2", "space_group": "C2/m", "property": "relaxed structure and formation energy", "method": {"name": "r²SCAN", "program": "dft", "known_error": "On alloys and other crystals with few anions or none in our tests, it missed measured formation enthalpies by 0.05 eV per atom and volumes by 1.5% on average. Its competing phases and elements may have used any of our builds. Put on one zero, their energies agreed within 0.13 meV per atom in nine of ten, but about one magnetic run in fifty ended in another state."}, "notes": ["A learned potential took the relaxation's first steps, and DFT finished it. No distortion of lower symmetry was looked for, except any that an order of spins or orbitals brings, so the crystal may be unstable against one.", "The values with spin–orbit coupling rest on a further run, with no atom moved. All the others leave it out.", "The hull is built from a list of measured and predicted phases of these elements, in the same method. Most of those were relaxed by a learned potential and then loosely by DFT, which in a few left the potential's cell as it was.", "In our tests the cohesive energies of 22 transition metals missed by 0.4 eV per atom on average, and a compound carries its elements' errors in proportion.", "The states at the Fermi level are averaged over about 0.1 eV.", "A label such as Cu1 counts that element's sites, in the structure's order.", "The formation energy is relative to fcc Pt, fcc Cu and hcp Zn.", "Our list of phases has no other structure of this formula, so none was compared."], "structure": {"cell": {"a": 8.213, "b": 3.693, "c": 7.758, "beta": 109.16}, "sites": [["Pt", "2a", 0, 0, 0], ["Cu", "4i", 0.0021, 0, 0.3418], ["Cu", "4i", 0.3345, 0, 0.4468], ["Cu", "4i", 0.336, 0, 0.1198], ["Zn", "4i", 0.3284, 0, 0.773]], "relaxed_in": "r²SCAN", "before_relaxation": {"source": "a calculated one from the Alexandria database", "space_group": "C2/m", "cell": {"a": 8.303, "b": 3.77, "c": 7.827, "beta": 109.19}, "sites": [["Pt", "2a", 0, 0, 0], ["Cu", "4i", 0.0018, 0, 0.3412], ["Cu", "4i", 0.3346, 0, 0.4461], ["Cu", "4i", 0.3362, 0, 0.1188], ["Zn", "4i", 0.3293, 0, 0.7742]]}}, "values": {"formation_energy_eV_per_atom": -0.154, "energy_above_hull_meV_per_atom": 27, "cohesive_energy_eV_per_atom": 3.71, "band_gap_eV": 0.0, "states_at_fermi_level_per_eV_per_atom": 0.27, "unenhanced_sommerfeld_coefficient_mJ_per_K2_per_mol_of_atoms": 0.63, "density_g_per_cm3": 10.57, "volume_Å3_per_atom": 12.35, "magnetic_order": "none", "formation_energy_with_spin_orbit_eV_per_atom": -0.148, "band_gap_with_spin_orbit_eV": 0.0, "states_at_fermi_level_with_spin_orbit_per_eV_per_atom": 0.27, "dimensions_of_bonding": 3, "is_polar": false, "nearest_neighbours_Å": {"Cu–Cu": 2.47, "Cu–Zn": 2.55, "Pt–Cu": 2.61}, "neighbours": {"Pt": "8 Cu (2 at 2.61, 4 at 2.63 and 2 at 2.65 Å) and 4 Zn at 2.62 Å [cuboctahedron]", "Cu1": "8 Cu at 2.47 to 2.59 Å, 3 Zn (1 at 2.56 and 2 at 2.64 Å) and 1 Pt at 2.65 Å [cuboctahedron]", "Cu2": "9 Cu at 2.54 to 2.60 Å and 3 Zn (1 at 2.55 and 2 at 2.57 Å) [cuboctahedron]", "Cu3": "5 Cu (1 at 2.54, 2 at 2.59 and 2 at 2.67 Å), 4 Zn (2 at 2.58, 1 at 2.60 and 1 at 2.67 Å) and 3 Pt (1 at 2.61 and 2 at 2.63 Å) [cuboctahedron]", "Zn": "10 Cu at 2.55 to 2.67 Å and 2 Pt at 2.62 Å [cuboctahedron]"}, "shortest_distances_of_other_pairs_Å": {"Pt–Pt": 3.69, "Zn–Zn": 3.69}, "lowest_mixture_of_other_formulas": [{"formula": "Cu3Zn", "space_group": "Pm-3m", "share_of_atoms": 0.444, "formation_energy_eV_per_atom": -0.076, "structure_is_by_analogy": true}, {"formula": "PtCu2Zn", "space_group": "P4/mmm", "share_of_atoms": 0.444, "formation_energy_eV_per_atom": -0.333, "structure_is_by_analogy": true}, {"formula": "Cu", "share_of_atoms": 0.111}], "energy_above_that_mixture_meV_per_atom": 27}, "notes_on_the_results": {"notes": ["No lower state came from starting with parallel spins."]}, "run_times": {"relaxation_and_ground_state": ["The learned potential PET-MAD, first guess at the structure, which DFT may not use (9 atoms): 15 s on 4 vCPUs (AMD EPYC).", "r²SCAN single point, 4 runs (9 atoms): from 11 s (288 k-points, light settings) to 21 s (288 k-points, spin-polarised, light settings) on 4 vCPUs (AMD EPYC), summing to 67 s.", "r²SCAN single point (9 atoms, 882 k-points): 14 s on 16 vCPUs (AMD EPYC).", "r²SCAN relaxation, 2 runs (9 atoms, 5 steps): 11 s (320 k-points) and 19 s (882 k-points) on 16 vCPUs (AMD EPYC).", "r²SCAN single point with band energies (9 atoms, 480 k-points, bands at 539 k-points): 19 s on 16 vCPUs (AMD EPYC).", "r²SCAN single point with density of states (9 atoms, 192 k-points, 1,536-point k-mesh for the density of states): 14 s on 16 vCPUs (AMD EPYC).", "r²SCAN+SOC single point with density of states (9 atoms, 192 k-points, 1,536-point k-mesh for the density of states): 39 s on 16 vCPUs (AMD EPYC).", "Together these used 36 vCPU-minutes."]}}